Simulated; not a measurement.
{"material": "amorphous SiO₂/largely crystalline HfO₂ with an oxide layer of 75% Ba and 25% Ag", "family": "dipole layers between amorphous silica and largely crystalline hafnia", "design": {"dopant": "Ba", "codopant": "Ag", "share": 25}, "added_cations_1e14_per_cm2": {"Ag": 1.81, "Ba": 5.44}, "method": "Learned potentials made this structure. NEP89 quenched the two films, and PET-MAD relaxed them, and then, with every mass set to 25 u, melted the middle of the stack at 5000 K, held it at 3200 K for 4.5 ps, cooled it to 1400 K in 9 ps and then to 100 K, and relaxed it. r²SCAN at 500 eV (PAW, Γ point, dipole correction) then relaxed it for up to 12 steps, towards 0.12 eV/Å. Atoms tagged 0 stayed where the potentials put them, and those tagged 2 moved as one body. The undoped stacks' and crystalline oxides' values were calculated beforehand in the DFT code, with the same PAW files. A threshold shift is the vacuum step of a blank, which is the same stack with a layer of HfO₂, less this stack's.", "check_against_measurements": "This method missed its check: for six elements, differences between mean shifts were 0.32 V off, where 0.25 was allowed and predicting no change gives 0.44. That supports a large change's direction, and not its size. The other quantities are unchecked. No measured shift was compared for Ag. No measured shift was compared for Ba.", "limits": "There is no silicon channel, gate metal or fixed charge, and the layer was put at the interface by hand. The potentials have no explicit long-range electrostatics. PET-MAD's energies favour large dipoles more than r²SCAN's do, so it probably exaggerates differences between layers. The slab's free faces can set its gap. The melt's height is fixed by an assumed volume for each oxide, which the added thickness mostly repeats.", "note": "This is one small glass. Its step scatters from glass to glass by 0.6 to 1.2 V, depending on the layer, so only the mean of many is a prediction. A state's shares are as the DFT code divides it among the atoms, and another division would give other shares.", "zero_of_the_shifts": "The blank only adds HfO₂ to HfO₂, which should shift nothing, yet its vacuum step lies 0.26 ± 0.05 V from that of the stack with no layer, for an unknown cause. So the zero of these shifts is unsure by about that much, and those from the blank were mostly more negative than the measured ones.", "threshold_shift_of_all_cells_V": {"mean": -1.365, "standard_error": 0.095, "cells": 126, "mean_from_the_stack_with_no_layer": -1.102}, "r2SCAN": {"vacuum_step_hafnia_less_silica_eV": -0.593, "slab_gap_eV": 3.247, "highest_filled_state_shares": {"O": 0.45, "Si": 0.01, "Hf": 0.02, "Ba": 0.01, "Ag": 0.51}, "lowest_empty_state_shares": {"O": 0.49, "Si": 0.06, "Hf": 0.01, "Ba": 0.16, "Ag": 0.28}, "threshold_shift_V": -0.83, "largest_force_left_eV_per_angstrom": 0.704, "dopants": {"Ag": {"effective_coordination_number": 4.13, "oxygen_bond_angstrom": 2.413, "share_of_its_oxygens_on_Si": 0.9, "share_of_its_oxygens_on_Hf": 0.2}, "Ba": {"effective_coordination_number": 4.64, "oxygen_bond_angstrom": 2.657, "share_of_its_oxygens_on_Si": 0.68, "share_of_its_oxygens_on_Hf": 0.48}}, "Si_O_Si_bridges": 41, "oxygens_on_one_Si": 14, "O_O_bonds": 0}, "structure_from_the_learned_potentials": {"cell_angstrom": [10.5, 10.5, 30.0], "elements": "O O Si O O O O O O Si Si O Si Si Si O O O Si O O O Si O O O Si Si O O Si O O O Si O Si O O Si O O O O O Si O Si O Si Si O O Si Si Si O O O O O Si O O O O Si Si O O O O Hf Hf O Hf O O Hf O Hf O O Hf Hf O Hf O Hf O O O O O O Hf O O O O O Hf O Hf O O Hf Hf O O Hf O O O O O O O O O Hf O O O O Hf O O Hf Hf Hf O O Hf O Hf Hf O O O O O Hf O Ba Ba O Ba O Ag O Ba O O Ba O Ag O Ba", "tags": "100001000111110101000100000111101001000111011101100111001001000100101010111212121111222121222211111122111121212122212122121122121111222222221122111111111111111", "positions_angstrom": [[4.956, 4.404, 10.342], [2.27, 1.735, 8.684], [4.449, 5.534, 6.486], [8.019, 7.15, 5.494], [8.524, 3.012, 6.718], [9.658, 7.137, 9.977], [5.318, 6.712, 5.746], [0.569, 9.319, 8.934], [6.514, 10.289, 7.984], [2.75, 0.772, 9.955], [4.478, 8.538, 16.928], [5.846, 6.234, 11.939], [1.41, 2.644, 14.061], [0.337, 1.067, 11.793], [6.81, 8.898, 8.802], [0.396, 3.955, 13.981], [5.598, 1.404, 6.121], [8.274, 9.255, 9.452], [6.651, 0.181, 6.386], [6.735, 7.722, 7.692], [9.37, 0.597, 8.138], [4.794, 1.098, 13.327], [8.494, 4.187, 7.831], [1.124, 5.967, 8.61], [9.398, 8.479, 7.185], [2.342, 7.92, 7.463], [1.857, 1.486, 7.096], [9.794, 3.625, 10.512], [3.901, 1.576, 10.876], [2.074, 7.788, 13.459], [9.665, 4.832, 14.606], [7.057, 4.287, 8.531], [3.36, 5.645, 12.242], [2.818, 5.676, 6.392], [5.484, 4.293, 8.876], [2.625, 2.793, 12.959], [4.62, 2.615, 6.619], [8.17, 0.663, 5.949], [8.886, 5.684, 7.415], [5.651, 7.905, 11.632], [9.477, 0.234, 11.722], [6.626, 8.567, 12.7], [1.88, 10.378, 6.864], [4.035, 8.116, 11.778], [0.62, 1.354, 13.397], [0.484, 6.298, 10.056], [4.791, 5.529, 8.082], [2.716, 7.168, 12.122], [3.408, 7.296, 16.798], [1.972, 9.331, 8.098], [1.638, 6.504, 7.143], [8.376, 3.406, 11.201], [1.99, 2.448, 15.538], [4.775, 4.988, 11.812], [9.27, 1.555, 6.814], [6.573, 7.714, 6.072], [0.205, 4.921, 10.87], [0.367, 1.914, 6.537], [4.869, 4.063, 5.887], [8.278, 3.972, 14.896], [4.868, 2.918, 8.22], [9.285, 6.987, 6.532], [3.149, 9.836, 9.09], [5.019, 3.584, 12.616], [9.59, 3.572, 8.859], [6.321, 9.27, 5.599], [4.038, 2.211, 12.457], [9.541, 9.507, 8.441], [1.659, 0.324, 11.098], [3.066, 2.214, 6.299], [1.622, 7.129, 10.938], [0.346, 6.641, 6.141], [4.899, 4.678, 20.378], [8.253, 4.327, 20.464], [6.902, 2.485, 17.27], [3.148, 0.661, 22.969], [4.304, 9.8, 15.946], [8.398, 9.753, 22.49], [4.796, 9.759, 20.291], [6.647, 7.348, 24.503], [8.306, 3.949, 16.946], [9.333, 6.239, 13.898], [10.164, 5.395, 20.837], [6.869, 1.608, 19.125], [10.148, 5.909, 22.98], [3.144, 4.535, 24.454], [8.401, 3.244, 24.076], [1.467, 5.55, 18.794], [4.899, 8.496, 24.074], [6.699, 0.364, 20.878], [1.399, 7.025, 22.688], [4.896, 1.78, 22.683], [4.898, 7.027, 22.685], [3.146, 9.785, 24.437], [1.222, 8.013, 18.719], [8.294, 9.354, 20.31], [9.653, 2.465, 17.263], [8.593, 7.847, 18.659], [8.326, 0.151, 18.75], [10.095, 8.244, 20.691], [10.146, 7.347, 24.503], [3.148, 5.908, 22.98], [6.466, 8.443, 19.971], [10.086, 1.378, 18.893], [6.051, 8.03, 16.91], [8.675, 2.514, 19.897], [6.647, 5.911, 22.977], [1.68, 4.26, 20.356], [10.152, 2.094, 24.497], [4.9, 6.086, 18.922], [8.398, 8.499, 24.075], [10.143, 0.322, 20.812], [8.403, 4.503, 22.497], [1.402, 1.779, 22.678], [1.393, 9.751, 22.49], [6.363, 3.347, 20.047], [6.65, 9.791, 24.446], [3.076, 0.371, 20.798], [4.903, 9.752, 22.491], [10.153, 4.537, 24.454], [1.365, 9.566, 20.334], [3.148, 2.091, 24.503], [6.769, 5.744, 20.8], [8.675, 5.234, 18.725], [4.893, 4.501, 22.498], [4.897, 3.244, 24.078], [10.016, 5.235, 16.186], [6.648, 4.538, 24.448], [3.051, 7.086, 19.056], [6.802, 6.85, 18.438], [10.195, 6.798, 19.309], [1.11, 0.1, 18.61], [8.396, 7.028, 22.686], [10.15, 0.66, 22.97], [6.648, 2.097, 24.499], [1.398, 8.495, 24.074], [6.648, 0.662, 22.971], [3.15, 7.345, 24.506], [10.147, 9.789, 24.445], [8.399, 1.779, 22.683], [3.092, 8.357, 20.597], [3.46, 3.452, 19.788], [1.401, 3.244, 24.076], [1.398, 4.5, 22.495], [7.295, 1.323, 10.836], [1.125, 7.357, 15.741], [5.182, 0.651, 18.823], [6.738, 6.427, 14.637], [0.892, 2.75, 19.487], [3.392, 9.764, 13.704], [5.957, 8.453, 10.1], [9.372, 8.211, 12.092], [0.288, 2.399, 10.892], [3.132, 5.772, 20.862], [6.314, 0.752, 15.354], [6.93, 5.505, 16.946], [1.149, 3.884, 17.059], [4.112, 8.871, 18.493], [3.033, 1.552, 17.892]]}, "structure_after_r2SCAN": {"cell_angstrom": [10.5, 10.5, 30.0], "elements": "O O Si O O O O O O Si Si O Si Si Si O O O Si O O O Si O O O Si Si O O Si O O O Si O Si O O Si O O O O O Si O Si O Si Si O O Si Si Si O O O O O Si O O O O Si Si O O O O Hf Hf O Hf O O Hf O Hf O O Hf Hf O Hf O Hf O O O O O O Hf O O O O O Hf O Hf O O Hf Hf O O Hf O O O O O O O O O Hf O O O O Hf O O Hf Hf Hf O O Hf O Hf Hf O O O O O Hf O Ba Ba O Ba O Ag O Ba O O Ba O Ag O Ba", "tags": "100001000111110101000100000111101001000111011101100111001001000100101010111212121111222121222211111122111121212122212122121122121111222222221122111111111111111", "positions_angstrom": [[4.782, 4.397, 10.282], [2.27, 1.735, 8.684], [4.449, 5.534, 6.486], [8.019, 7.15, 5.494], [8.524, 3.012, 6.718], [9.781, 7.032, 10.207], [5.318, 6.712, 5.746], [0.569, 9.319, 8.934], [6.514, 10.289, 7.984], [2.878, 0.777, 9.888], [4.655, 7.087, 16.405], [5.929, 6.174, 11.782], [1.877, 2.203, 13.921], [0.42, 0.898, 11.712], [6.81, 8.898, 8.802], [1.207, 3.644, 14.255], [5.598, 1.404, 6.121], [8.29, 9.202, 9.437], [6.651, 0.181, 6.386], [6.735, 7.722, 7.692], [9.37, 0.597, 8.138], [5.266, 0.928, 13.01], [8.494, 4.187, 7.831], [1.124, 5.967, 8.61], [9.398, 8.479, 7.185], [2.342, 7.92, 7.463], [1.857, 1.486, 7.096], [9.788, 3.599, 10.515], [4.161, 1.479, 10.681], [2.075, 7.792, 13.396], [10.337, 4.34, 14.856], [7.057, 4.287, 8.531], [3.47, 5.611, 12.371], [2.818, 5.676, 6.392], [5.484, 4.293, 8.876], [2.948, 2.487, 12.736], [4.62, 2.615, 6.619], [8.17, 0.663, 5.949], [8.886, 5.684, 7.415], [5.746, 7.852, 11.625], [9.669, -0.095, 11.735], [6.774, 8.501, 12.654], [1.88, 10.378, 6.864], [4.145, 8.086, 11.868], [0.779, 1.2, 13.276], [0.617, 6.203, 10.122], [4.791, 5.529, 8.082], [2.825, 7.134, 12.168], [3.553, 5.883, 16.331], [1.972, 9.331, 8.098], [1.638, 6.504, 7.143], [8.377, 3.552, 11.272], [2.611, 1.444, 15.138], [4.809, 4.96, 11.77], [9.27, 1.555, 6.814], [6.573, 7.714, 6.072], [0.386, 4.754, 10.846], [0.367, 1.914, 6.537], [4.869, 4.063, 5.887], [9.189, 3.156, 14.749], [4.868, 2.918, 8.22], [9.285, 6.987, 6.532], [3.149, 9.836, 9.09], [5.249, 3.535, 12.499], [9.59, 3.572, 8.859], [6.321, 9.27, 5.599], [4.411, 2.047, 12.258], [9.541, 9.507, 8.441], [1.823, 0.361, 11.053], [3.066, 2.214, 6.299], [1.819, 6.989, 10.925], [0.346, 6.641, 6.141], [5.215, 3.189, 19.87], [8.512, 2.815, 19.972], [7.333, 0.989, 16.705], [3.442, -0.889, 22.453], [4.295, 8.408, 15.54], [8.692, 8.203, 21.974], [5.104, 8.26, 19.769], [6.941, 5.798, 23.987], [8.63, 2.511, 16.56], [9.837, 5.677, 14.098], [10.428, 3.869, 20.248], [7.18, 0.08, 18.59], [10.442, 4.359, 22.464], [3.438, 2.985, 23.938], [8.695, 1.694, 23.56], [1.83, 4.055, 18.402], [5.193, 6.946, 23.558], [6.988, -1.139, 20.334], [1.693, 5.475, 22.172], [5.19, 0.23, 22.167], [5.192, 5.477, 22.169], [3.44, 8.235, 23.921], [1.555, 6.517, 18.278], [8.613, 7.813, 19.739], [10.157, 1.225, 16.846], [8.827, 6.361, 18.075], [8.666, -1.337, 18.193], [10.353, 6.708, 20.055], [10.44, 5.797, 23.987], [3.442, 4.358, 22.464], [6.75, 6.934, 19.428], [10.396, -0.062, 18.396], [6.231, 6.611, 16.254], [8.954, 1.005, 19.393], [6.941, 4.361, 22.461], [1.976, 2.739, 19.909], [10.446, 0.544, 23.981], [5.219, 4.587, 18.392], [8.692, 6.949, 23.559], [10.447, -1.209, 20.276], [8.697, 2.953, 21.981], [1.696, 0.229, 22.162], [1.687, 8.2, 21.974], [6.64, 1.846, 19.433], [6.944, 8.241, 23.93], [3.358, -1.14, 20.234], [5.197, 8.202, 21.975], [10.447, 2.987, 23.938], [1.628, 8.023, 19.806], [3.442, 0.541, 23.987], [7.032, 4.191, 20.365], [8.816, 3.73, 18.228], [5.188, 2.951, 21.982], [5.191, 1.694, 23.562], [10.582, 4.682, 16.425], [6.942, 2.988, 23.932], [3.367, 5.58, 18.579], [7.022, 5.446, 17.772], [10.46, 5.215, 18.589], [1.335, -1.445, 17.973], [8.69, 5.478, 22.17], [10.444, -0.89, 22.454], [6.942, 0.547, 23.983], [1.692, 6.944, 23.559], [6.942, -0.888, 22.456], [3.444, 5.795, 23.99], [10.441, 8.239, 23.929], [8.693, 0.229, 22.168], [3.401, 6.851, 20.114], [3.758, 1.961, 19.31], [1.695, 1.693, 23.56], [1.692, 2.949, 21.979], [7.57, 1.156, 11.014], [1.385, 7.214, 15.829], [5.487, -0.837, 18.255], [7.299, 4.878, 13.991], [1.251, 1.13, 19.173], [3.091, 9.907, 13.729], [5.958, 8.472, 10.102], [9.601, 7.936, 12.387], [0.047, 2.19, 10.822], [3.461, 4.254, 20.375], [6.298, -0.68, 14.824], [7.197, 4.051, 16.333], [1.952, 2.875, 16.653], [4.432, 7.371, 18.009], [3.312, 0.146, 17.571]]}, "run_times": ["melt and quench of 2 cells with the learned potential PET-MAD, 64 runs (159 atoms): 2,078 to 5,082 s each on 4 vCPUs (AMD EPYC, Intel Xeon).", "r²SCAN relaxation, 126 runs (159 atoms): 127 to 819 s each on 16 vCPUs (AMD EPYC, Intel Xeon).", "HSE06 single point, 4 runs (159 atoms): 568 to 1,014 s each on 16 vCPUs (AMD EPYC, Intel Xeon)."]}